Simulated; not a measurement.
{"formula": "K3ScF6", "space_group": "P2_1/c", "property": "effective masses", "method": {"name": "r²SCAN without spin–orbit coupling or phonons, as the bare bands' conductivity masses, averaged over each edge's carriers at 300 K", "program": "Our DFT code and BoltzTraP2 26.3.1", "known_error": "We have no test on bands as narrow as its holes', whose masses depend strongly on the functional, and whose real carriers often hop as small polarons, while in our tests the electrons' masses of 12 semiconductors were 8% off HSE06's."}, "notes": ["A carrier's mass is the harmonic mean over directions.", "The distance to the next band is the least at one k-point, among the states within 0.1 eV of the edge.", "Values are capped at 50 mₑ. A heavier mass is only rough, and the interpolation's noise can make it far too light.", "Coordinates of k are in the reciprocal axes of the conventional cell.", "The remaining notes are on the crystal's structure and ground state.", "The gap of a halide in r²SCAN is typically 25 to 35% too narrow, by our tests."], "values": {"electron_mass_mₑ": 0.62, "electron_masses_by_direction_mₑ": {"at 3° from the normal to the bc plane": 0.61, "across that direction": 0.62}, "electron_density_of_states_mass_mₑ": 0.6, "effective_density_of_conduction_states_at_300_K_per_cm3": 1.2e+19, "conduction_bottom_at": "Γ", "distance_to_the_next_conduction_band_eV": 0.17, "hole_mass_mₑ": 27, "hole_masses_by_direction_mₑ": {"at 2° from the normal to the ab plane": 19, "along b": 26, "at 2° from a": "over 50"}, "hole_density_of_states_mass_mₑ": 26, "effective_density_of_valence_states_at_300_K_per_cm3": 3.3e+21, "valence_top_at": "zone-boundary point k = (0.5, 0, 0)", "distance_to_the_next_valence_band_eV": 0.0}, "structure": {"cell": {"a": 6.138, "b": 6.397, "c": 10.634, "beta": 124.73}, "sites": [["K", "2a", 0, 0, 0], ["K", "4e", 0.2294, 0.0533, 0.7464], ["Sc", "2d", 0.5, 0, 0.5], ["F", "4e", 0.1894, 0.1746, 0.4552], ["F", "4e", 0.2676, 0.7415, 0.4339], ["F", "4e", 0.3877, 0.0494, 0.2832]], "relaxed_in": "r²SCAN", "starting_structure": "a calculated one from the Open Quantum Materials Database"}, "ground_state": {"method": "r²SCAN", "program": "our DFT code", "energy_above_hull_meV_per_atom": 0, "magnetic_order": "none"}, "notes_on_the_results": {"notes": ["Holes, whose edge lies at the zone-boundary point k = (0.5, 0, 0): 19.3 mₑ at 2° from the normal to the ab plane, 26.2 along b and 52 at 2° from a, with a harmonic mean of 27.4. Their density-of-states mass, with all bands and valleys, is 25.8 mₑ. At the edge's own wavevector, the next band lies 0.03 eV lower. Among the states within 0.1 eV of the edge, that vertical distance falls to zero.", "The remaining notes are on the crystal's structure and ground state.", "An estimate puts this formula's other structure higher. It rests on a stored DFT result in ABINIT's r²SCAN, shifted by a fit to the scale of our DFT code's r²SCAN. Only the shift depends on a structure that a learned potential relaxed."]}, "run_times": {"this_property": ["Our DFT code, r²SCAN single point with band energies, 5 runs (20 atoms, 36 k-points): from 6 s (bands at 48 k-points) to 18 s (bands at 320 k-points) on 16 vCPUs (AMD EPYC), summing to 58 s.", "BoltzTraP2, band interpolation and Boltzmann transport (20 atoms, 23 bands, 431 irreducible k-points): 9 s on 4 vCPUs (AMD EPYC).", "Together these used 16 vCPU-minutes."]}}